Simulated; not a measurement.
{"formula": "PbSnIBr3", "space_group": "Cmcm", "property": "effective masses", "method": {"name": "r²SCAN+rVV10 without spin–orbit coupling or phonons, as the bare bands' conductivity masses, averaged over each edge's carriers at 300 K", "program": "The DFT code and BoltzTraP2 26.3.1", "known_error": "Without spin–orbit coupling, masses in compounds of Tl, Pb, Bi, Po or At can be far off, and in our tests on two lead chalcogenides were about four times the measured ones or more."}, "notes": ["The layers lie in the ac plane.", "A carrier's mass is the harmonic mean over directions.", "The distance to the next band is the least at one k-point, among the states within 0.1 eV of the edge.", "Spin–orbit coupling on its heavy atoms can change the masses markedly.", "Coordinates of k are in the reciprocal axes of the conventional cell.", "The remaining notes are on the crystal's structure and ground state.", "Without spin–orbit coupling, the gap in r²SCAN+rVV10 of a compound of Pb, Bi or Po can be far wider than the real one, as it is in PbTe and Bi₂Te₃.", "With spin–orbit coupling a gap in r²SCAN+rVV10 is usually too narrow, so it needn't be nearer the real one than the gap without."], "caution": "Some of these results are doubtful; see the notes after them.", "structure": {"cell": {"a": 4.358, "b": 16.832, "c": 12.41}, "sites": [["Pb", "4a", 0, 0, 0], ["Sn", "4c", 0, 0.3682, 0.25], ["I", "4c", 0, 0.7455, 0.25], ["Br", "4c", 0, 1.0123, 0.25], ["Br", "8f", 0, 0.3758, 0.0103]], "relaxed_in": "r²SCAN+rVV10", "starting_structure": "a calculated one from the Alexandria database"}, "values": {"electron_mass_mₑ": 0.4, "electron_masses_by_direction_mₑ": {"along c": 0.14, "along a": 3.6, "along b": 48}, "electron_mass_within_layers_mₑ": 0.27, "electron_density_of_states_mass_mₑ": 2.1, "effective_density_of_conduction_states_at_300_K_per_cm3": 7.6e+19, "conduction_bottom_at": "zone-boundary point k = (0.5, 0.5, 0)", "distance_to_the_next_conduction_band_eV": 0.95, "hole_mass_mₑ": 2.0, "hole_masses_by_direction_mₑ": {"along b": 1.8, "along a": 1.9, "along c": 2.4}, "hole_mass_within_layers_mₑ": 2.1, "hole_density_of_states_mass_mₑ": 3.0, "effective_density_of_valence_states_at_300_K_per_cm3": 1.3e+20, "valence_top_at": "near k = (0.06, 1, 0)", "distance_to_the_next_valence_band_eV": 0.06}, "ground_state": {"method": "r²SCAN+rVV10", "program": "dft", "energy_above_hull_meV_per_atom": 76, "magnetic_order": "none"}, "notes_on_the_results": {"notes": ["With spin–orbit coupling the conduction bottom is at Γ, so the electrons' masses may differ from these."]}, "run_times": {"this_property": ["r²SCAN+rVV10 single point with band energies, 6 runs (12 atoms, 24 k-points): from 6 s (bands at 28 k-points) to 43 s (bands at 320 k-points) on 16 vCPUs (Intel Xeon), summing to 2.5 min.", "r²SCAN+rVV10 single point with band energies (12 atoms, 24 k-points, bands at 1 k-point): 14 s on 4 vCPUs (Intel Xeon).", "BoltzTraP2, band interpolation and Boltzmann transport (12 atoms, 4 bands, 685 irreducible k-points): 14 s on 4 vCPUs (AMD EPYC).", "Together these used 41 vCPU-minutes."]}}